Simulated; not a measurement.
{"formula": "Li4MnPtO6", "space_group": "C2", "property": "magnetic ground state among collinear orders", "method": {"name": "r²SCAN+U (U = 1.7 eV on Mn)", "program": "dft", "known_error": "On oxides and halides with a U in our tests, it told rightly whether a magnet has a net moment or is an antiferromagnet in 158 of 184, missed measured ordered moments by 0.3 μB on average, and gave an order to 10 of 11 that really have none. Its competing phases and elements may have used any of our builds. Put on one zero, their energies agreed within 0.13 meV per atom in nine of ten, but about one magnetic run in fifty ended in another state."}, "notes": ["The moments are spins alone, and a site's is that within a sphere whose radius is about 0.4 of its atom's shortest bond.", "The values with spin–orbit coupling rest on a further run, with no atom moved and the spins started along c. All the others leave it out.", "In our tests on oxides, the gap in r²SCAN with a U missed measured ones by 0.5 eV on average, and was about as often too wide as too narrow."], "caution": "Some of these results are doubtful; see the notes after them.", "values": {"magnetic_order": "ferromagnetic", "kind_of_order_is_decided_in_this_method": false, "net_moment_μB_per_formula_unit": 3.0, "magnetisation_T": 0.33, "site_moments_μB": {"Mn": 2.66}, "with_spin_orbit": {"sizes_of_spin_moments_μB": {"Mn": 2.66}, "net_spin_moment_μB_per_formula_unit": 3.0}, "without_it_on_the_same_k_points": {"sizes_of_spin_moments_μB": {"Mn": 2.66}, "net_spin_moment_μB_per_formula_unit": 3.0}, "list_of_orders": [{"order": "parallel spins", "energy_meV_per_magnetic_atom": 0}, {"order": "spins opposed in 1/4 of the Mn–Mn pairs at 5.04 Å and all at 5.82 Å", "energy_meV_per_magnetic_atom": 0.2}, {"order": "spins opposed in half of the Mn–Mn pairs at 5.04 Å and all at 5.82 Å", "energy_meV_per_magnetic_atom": 1.1}, {"order": "spins opposed in 5/8 of the Mn–Mn pairs at 5.04 Å and all at 5.82 Å", "energy_meV_per_magnetic_atom": 1.2}]}, "structure": {"cell": {"a": 5.043, "b": 8.732, "c": 5.048, "beta": 109.55}, "sites": [["Li", "2a", 0, 0, 0], ["Li", "2a", 0, 0.3239, 0], ["Li", "2a", 0, 0.6565, 0], ["Li", "2b", 0, 0.161, 0.5], ["Mn", "2b", 0, 0.4939, 0.5], ["Pt", "2b", 0, 0.8275, 0.5], ["O", "4c", 0.227, 0.6529, 0.7316], ["O", "4c", 0.237, 0.4899, 0.2725], ["O", "4c", 0.2399, 0.3402, 0.73]], "relaxed_in": "r²SCAN+U (U = 1.7 eV on Mn)", "starting_structure": "a calculated one from the Open Quantum Materials Database"}, "ground_state": {"method": "r²SCAN+U", "program": "dft", "energy_above_hull_meV_per_atom": 5}, "notes_on_the_results": {"notes": ["By their coarse meshes of k-points, the list's energies can be several meV off.", "The magnetic order is undecided, since the lowest states are too close to rank with confidence. One of them has opposed spins and no net moment, and the values are for another.", "This is the lowest state found from eight collinear starts. The list's distances and energies, per Mn, are from rougher runs with fewer k-points, on the structure relaxed from parallel spins. With the full k-points, and relaxed only where that promised a gain, the best other state lies 0.2 meV per Mn higher. The gap depends on the order: in r²SCAN+U and on the same k-points, another state, with opposed spins and no net moment, has a gap that is 0.27 eV wider. The list leaves out further states, from +1.2 up."]}}